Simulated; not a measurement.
{"formula": "Fe3Al2Si3O12", "space_group": "Ia-3d", "property": "relaxed structure and ground state", "method": {"name": "MS2", "program": "VASP 6.6.1", "in_general": "The crystal is relaxed with density functional theory in VASP, a plane-wave PAW code, using MS2, a meta-GGA functional, with spin. DFT starts from a learned potential's guess (PET-MAD or PET-OMat) where that lies near the starting structure, and from the starting structure too where the guess goes far. A few collinear magnetic orders are tried wherever a moment survives, and the relaxation keeps the starting symmetry unless such an order lowers it. All this is at 0 K, for perfectly ordered crystals, without zero-point energy, spin–orbit coupling, a Hubbard U or long-range dispersion forces. VASP gives the energies, forces and stresses, and our own optimiser moves the atoms and the cell, with the stress corrected for the finite cutoff. In our tests, runs on one structure settled in states up to 0.17 eV per atom apart, and volumes were up to 8% too small."}, "values": {"volume_Å3_per_atom": 9.53, "density_g_per_cm3": 4.34, "formation_energy_eV_per_atom": -2.369, "band_gap_eV": 1.1, "least_direct_gap_eV": 1.1, "magnetic_order": "antiferromagnetic", "net_spin_moment_μB_per_formula_unit": 0.0, "largest_atomic_spin_moment_μB": 3.48}, "structure": {"cell": {"a": 11.508}, "sites": [["Fe", "24c", 0.125, 0, 0.25], ["Al", "16a", 0, 0, 0], ["Si", "24d", 0.375, 0, 0.25], ["O", "96h", 0.0338, 0.0491, 0.6526]], "relaxed_in": "MS2", "starting_structure": "a measured one from the Crystallography Open Database", "before_relaxation": {"space_group": "Ia-3d", "cell": {"a": 11.525}, "sites": [["Fe", "24c", 0.125, 0, 0.25], ["Al", "16a", 0, 0, 0], ["Si", "24d", 0.375, 0, 0.25], ["O", "96h", 0.034, 0.049, 0.6528]]}}, "measured": ["Measured at 293 K: a = 11.525 Å (Physics and Chemistry of Minerals 19, 121, 1992; COD 9006109). That crystal was made under high pressure. The relaxed volume is 0.4% smaller. In the measured cell, the relaxed fractional coordinates put every atom within 0.01 Å of its measured place."], "notes_on_the_results": {"notes": ["Relaxed Fe₃Al₂Si₃O₁₂: space group Ia-3d, 80 atoms in the primitive cell, 9.53 Å³ per atom, 4.34 g/cm³", "Neighbours: Fe has 8 O (4 at 2.22 and 4 at 2.37 Å). Al has 6 O at 1.89 Å [AlO₆ octahedron]. Si has 4 O at 1.64 Å [SiO₄ tetrahedron, angles 100 to 114°]. O has 1 Si at 1.64 Å, 1 Al at 1.89 Å (Si–O–Al 132°) and 2 Fe at 2.22 and 2.37 Å. The shortest Fe–Si distance is 2.88 Å, Fe–Al 3.22 Å, Al–Si 3.22 Å, Fe–Fe 3.52 Å and Si–Si 3.52 Å.", "Formation energy: −2.369 eV per atom, from ferromagnetic bcc Fe (space group Im-3m), fcc Al (space group Fm-3m), Si (space group Fd-3m) and O₂ molecules.", "Magnetism: antiferromagnetic, with no net moment. Spins are opposed in 2/3 of the Fe–Fe pairs at 3.52 Å. The moments within atomic spheres, whose radii are about 0.4 of each atom's shortest bond and so grow with it, are Fe ±3.48; O ±0.05 and 0.00 μB. A doubled cell would be over our limit of 80 atoms, so spins that are one cell apart were parallel in every start.", "This is the lowest state found from seven collinear starts. On the structure relaxed from parallel spins, rougher runs with fewer k-points give the states these energies in meV per Fe, by the share of Fe–Fe pairs that are opposed: this order (2/3 at 3.52 Å, 1/3 at 5.38 Å and all at 5.75 Å), −9.5; half at 3.52 Å, half at 5.38 Å and none at 5.75 Å, −8.2; 2/3 at 3.52 Å, 2/3 at 5.38 Å and none at 5.75 Å, −6.8; half at 3.52 Å, half at 5.38 Å and all at 5.75 Å, −5.3; parallel, 0. With the full k-points, and relaxed only where that promised a gain, this state lies 9.5 meV per Fe below parallel spins. Relaxing this order promised next to no gain, so its structure is the one to which the parallel start relaxed. The list leaves out further states, from −4.1 up.", "Band gap (MS2): 1.10 eV, direct, at H. The conduction bands are as low at N, to within 0.01 eV."]}, "run_times": {"this_calculation": ["The learned potential PET-OMat, first guess at the structure, which DFT may not use (80 atoms): 12 s on 4 vCPUs (Intel Xeon).", "VASP, MS2 single point, 10 runs (80 atoms, spin-polarised): from 20 min (2×2×2 k-mesh, light settings) to 76 min (3×3×3 k-mesh) on 16 vCPUs, summing to 6.1 h.", "VASP, MS2 single point (80 atoms, 2×2×2 k-mesh, light settings): 24 min on 4 vCPUs (Intel Xeon).", "The learned potential PET-OMat, finite-difference Hessian to precondition DFT's relaxation (80 atoms): 10 s on 4 vCPUs (Intel Xeon).", "VASP, MS2 relaxation (80 atoms, 2×2×2 k-mesh, spin-polarised, 3 steps): 51 min on 32 vCPUs (AMD EPYC).", "VASP, MS2 single point with band energies (80 atoms, 3×3×3 k-mesh, bands at 86 k-points, spin-polarised): 5.1 h on 32 vCPUs (AMD EPYC).", "Together these used 289 vCPU-hours."]}}